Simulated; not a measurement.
{"formula": "Nb2F5", "space_group": "Im-3m", "property": "band gap", "method": {"name": "HSE06, without phonons or spin–orbit coupling", "program": "dft", "known_error": "We have no test on such magnets, and in our tests on 44 magnetic insulators of 3d metals HSE06 missed the measured gap by 0.7 eV on average."}, "notes": ["The least direct gap is taken within one spin.", "The remaining notes are on the crystal's structure and ground state.", "r²SCAN can choose the wrong magnetic order, or give one to a crystal that really has none."], "values": {"band_gap_eV": 0.92, "gap_type": "between opposite spins", "valence_top_at": "Γ", "conduction_bottom_at": "H", "least_direct_gap_eV": 1.84, "least_direct_gap_at": "Γ"}, "structure": {"cell": {"a": 8.202}, "sites": [["Nb", "12e", 0.2404, 0, 0], ["F", "6b", 0, 0.5, 0.5], ["F", "24h", 0, 0.2514, 0.2514]], "relaxed_in": "r²SCAN", "starting_structure": "a measured one from the Crystallography Open Database"}, "ground_state": {"method": "r²SCAN", "program": "dft", "energy_above_hull_meV_per_atom": 0, "band_gap_eV": 0.32, "magnetic_order": "ferromagnetic", "kind_of_order_is_decided_in_this_method": false}, "notes_on_the_results": {"notes": ["The valence top is in the majority spin, and the conduction bottom in the other."]}, "run_times": {"this_property": ["HSE06 single point with band energies (21 atoms, 3×3×3 k-mesh, bands at 2 k-points, spin-polarised): 48 s on 16 vCPUs (AMD EPYC).", "PBEsol+U single point (21 atoms, 2×2×2 k-mesh, spin-polarised): 4 s on 4 vCPUs (AMD EPYC 9R45).", "HSE06 single point (21 atoms, 3×3×3 k-mesh, spin-polarised): 36 s on 16 vCPUs (AMD EPYC).", "Together these used 23 vCPU-minutes."]}}